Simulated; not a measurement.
{"material": "amorphous Al₆₅Si₃₅ oxynitride with 7% N", "family": "silicate glasses and oxynitrides", "design": {"base": "Al", "second": "Si", "second_percent": 35, "third": null, "third_percent": 0, "fourth": null, "fourth_percent": 0, "nitrogen": 7}, "nominal_atomic_percent": {"Al": 24.82, "N": 4.33, "O": 57.48, "Si": 13.37}, "method": "One cell of this glass, which learned potentials quenched from the melt and DFT then relaxed. One cell's values scatter about the glass's. Springs kept the hot anions from pairing. So fast a quench leaves more disorder than a real glass has, and the composition may really crystallise or unmix. VASP then calculated the cells in r²SCAN+rVV10 at one k-point, without spin. A cell counts as relaxed if no force is over 0.15 eV/Å. A learned potential proposes how the ions follow a strain or a field, and directions in which it slides are pinned. That can leave one cell's modulus a fifth too high. The moduli are Voigt's averages, an upper bound. Neighbours are counted within 1.32 times the cation's usual distance to its three nearest anions, and their means are over the cations. The mean bond length averages each kind of bond's median. The formation energy is from the elements' crystals and molecules, whose runs had their own cutoff and k-meshes, with no correction. The electrons' responses are plain r²SCAN's. The spectrum is of independent electrons on a finer mesh, with the empty bands raised by HSE06's shift. Tauc's line is fitted where α is 30,000 to 200,000 per cm, and no gap is given where it ends well below the cells' lowest transitions. The index is at 633 nm, from ε∞ in a finite field, with that spectrum's dispersion.", "check_against_measurements": {"summary": "Against measurements on dense films and bulk glasses of oxides and oxynitrides, this method's mean error, and its root-mean-square error in a change, were: density 1% low and 5% (45 cases); Young's modulus 18% low and 21% (29 cases); index 1% high and 3% (34 cases); dielectric constant κ 3% low and 37% (76 cases); Tauc gap 13% low and 23% (31 cases, and 1 with no value). Over amorphous materials of all sorts, they were 1% high and 2% for 50 bond lengths, and 1% high and 13% for 53 coordination numbers. No formation energy or thermal conductivity was compared.", "properties": {"density": {"bar": "met", "least_change_taken_as_resolved": "12%"}, "Young's modulus": {"bar": "missed, with an error in a change of 21% (23% among films), against a bar of 11% and 64% for predicting no change", "least_change_taken_as_resolved": "26%"}, "refractive index": {"bar": "missed, with an error in a change of 4.1% among films, against a bar of 3.5% and 19% for predicting no change", "least_change_taken_as_resolved": "7%"}, "dielectric constant κ": {"bar": "missed, with an error in a change of 37% (45% among films), against a bar of 15% and 90% for predicting no change", "least_change_taken_as_resolved": "57%"}, "Tauc gap": {"bar": "missed, with an error in a change of 23%, against a bar of 9% and 39% for predicting no change", "least_change_taken_as_resolved": "26%"}, "mean bond length": {"bar": "missed, with an error in a change of 2.7% among films, against a bar of 2% and 22% for predicting no change", "least_change_taken_as_resolved": "4%"}, "mean coordination number": {"bar": "missed, with an error in a change of 13% (15% among films), against a bar of 10% and 69% for predicting no change", "least_change_taken_as_resolved": "17%"}}}, "atoms_in_the_cell": {"Al": 26, "N": 4, "O": 59, "Si": 13}, "density_g_per_cm3": 2.737, "youngs_modulus_gpa": 110.464, "mean_coordination": 4.282, "mean_bond_length_angstrom": 1.757, "formation_energy_ev_per_atom": -2.945, "static_dielectric_constant": 6.708, "refractive_index": 1.611, "tauc_gap_ev": 6.012, "bulk_modulus_gpa": 70.874, "shear_modulus_gpa": 44.534, "electronic_dielectric_constant": 2.559, "hse06_gap_between_levels_at_gamma_ev": 4.964, "failures": [], "structure_from_the_learned_potential": {"cubic_cell_side_angstrom": 10.8, "positions_angstrom": {"Al": [[1.871, 2.279, 0.304], [6.762, 2.993, 5.696], [3.98, 4.424, 6.123], [7.543, 6.78, 9.124], [6.999, 3.807, 1.043], [8.296, 9.598, 1.75], [0.463, 6.956, 0.077], [10.099, 4.124, 10.41], [2.007, 8.708, 9.254], [4.62, 1.508, 5.115], [5.077, 7.294, 7.702], [0.387, 6.383, 2.851], [2.155, 3.963, 3.759], [1.02, 5.806, 8.504], [5.898, 8.29, 4.95], [8.125, 8.607, 7.079], [5.657, 10.152, 2.543], [2.035, 1.254, 5.664], [2.549, 6.676, 5.801], [0.515, 0.234, 7.611], [3.436, 9.466, 6.839], [3.23, 9.546, 4.206], [8.27, 5.056, 6.935], [9.941, 4.444, 4.536], [8.516, 5.878, 1.593], [4.591, 9.7, 9.714]], "N": [[3.43, 0.105, 5.538], [7.406, 10.778, 2.914], [9.787, 5.44, 6.044], [0.919, 3.78, 0.495]], "O": [[7.498, 8.976, 5.172], [2.506, 2.472, 4.571], [7.562, 6.835, 0.245], [3.308, 5.053, 10.588], [9.57, 2.872, 9.338], [8.705, 4.348, 0.736], [4.04, 6.129, 6.752], [1.837, 6.982, 9.528], [1.127, 6.709, 6.919], [4.992, 6.745, 0.85], [9.745, 1.486, 7.188], [2.728, 8.368, 5.426], [2.941, 4.107, 2.22], [4.921, 9.186, 3.791], [1.807, 9.781, 7.805], [3.682, 3.295, 7.392], [2.751, 5.112, 4.977], [8.743, 8.215, 8.918], [7.356, 1.498, 8.695], [5.288, 1.124, 3.494], [8.001, 3.249, 7.005], [6.695, 8.688, 1.816], [5.973, 8.726, 10.129], [1.642, 1.684, 7.371], [10.038, 6.802, 1.523], [10.138, 2.728, 4.813], [6.85, 5.055, 2.375], [8.183, 5.289, 8.623], [9.712, 8.2, 6.388], [2.135, 0.912, 1.253], [10.53, 5.746, 9.772], [8.856, 9.864, 0.2], [5.032, 0.126, 8.546], [2.687, 2.171, 9.627], [5.792, 4.269, 10.747], [1.6, 6.32, 1.439], [6.043, 1.353, 6.359], [2.906, 9.619, 10.546], [9.255, 9.106, 3.141], [4.63, 10.482, 1.155], [2.555, 9.58, 2.599], [6.245, 6.796, 4.177], [0.281, 8.642, 10.288], [1.413, 4.171, 8.257], [7.471, 2.526, 4.173], [7.37, 10.087, 7.501], [8.82, 5.599, 3.509], [6.952, 7.255, 7.415], [0.486, 0.399, 5.662], [6.887, 2.208, 1.591], [0.536, 7.105, 4.45], [3.801, 8.526, 8.473], [7.164, 4.801, 5.399], [8.85, 0.339, 5.059], [5.044, 3.317, 5.232], [5.449, 6.267, 9.16], [10.202, 10.476, 8.795], [0.525, 4.682, 3.451], [5.037, 8.606, 6.423]], "Si": [[4.857, 5.529, 10.509], [8.666, 2.284, 8.19], [2.202, 4.815, 0.973], [6.836, 1.598, 3.051], [9.661, 9.317, 9.736], [7.17, 5.541, 3.924], [6.412, 0.509, 7.779], [8.324, 9.939, 4.165], [10.55, 6.929, 5.901], [6.218, 7.756, 0.581], [9.943, 1.356, 5.562], [2.387, 2.902, 8.238], [2.988, 10.361, 1.259]]}}, "structure_relaxed_by_dft": {"cubic_cell_side_angstrom": 10.783, "positions_angstrom": {"Al": [[1.832, 2.264, 0.292], [6.757, 2.987, 5.693], [3.986, 4.426, 6.124], [7.519, 6.764, 9.105], [6.993, 3.792, 1.036], [8.288, 9.566, 1.76], [0.471, 6.944, 0.071], [10.088, 4.118, 10.401], [2.01, 8.69, 9.234], [4.6, 1.522, 5.1], [5.068, 7.299, 7.696], [0.398, 6.386, 2.842], [2.169, 3.963, 3.754], [1.019, 5.797, 8.488], [5.876, 8.277, 4.947], [8.106, 8.606, 7.072], [5.645, 10.137, 2.537], [2.025, 1.243, 5.641], [2.542, 6.67, 5.795], [0.507, 0.227, 7.594], [3.433, 9.462, 6.836], [3.22, 9.531, 4.202], [8.273, 5.037, 6.919], [9.94, 4.44, 4.521], [8.505, 5.871, 1.586], [4.58, 9.699, 9.719]], "N": [[3.431, 0.106, 5.529], [7.402, 10.758, 2.915], [9.783, 5.438, 6.03], [0.919, 3.779, 0.507]], "O": [[7.475, 8.96, 5.178], [2.521, 2.464, 4.561], [7.547, 6.82, 0.245], [3.301, 5.033, 10.559], [9.584, 2.858, 9.326], [8.694, 4.337, 0.736], [4.037, 6.125, 6.756], [1.843, 6.967, 9.513], [1.125, 6.71, 6.915], [4.976, 6.728, 0.855], [9.735, 1.476, 7.178], [2.728, 8.358, 5.424], [2.966, 4.127, 2.226], [4.908, 9.17, 3.783], [1.801, 9.766, 7.791], [3.689, 3.281, 7.385], [2.751, 5.104, 4.981], [8.726, 8.198, 8.907], [7.337, 1.521, 8.697], [5.277, 1.114, 3.485], [8.012, 3.233, 6.982], [6.678, 8.673, 1.822], [5.959, 8.714, 10.117], [1.626, 1.681, 7.341], [10.027, 6.788, 1.513], [10.133, 2.724, 4.797], [6.83, 5.03, 2.374], [8.154, 5.268, 8.604], [9.696, 8.207, 6.381], [2.11, 0.909, 1.254], [10.517, 5.733, 9.755], [8.845, 9.842, 0.212], [5.019, 0.13, 8.537], [2.653, 2.146, 9.603], [5.794, 4.262, 10.721], [1.608, 6.321, 1.433], [6.032, 1.36, 6.352], [2.886, 9.608, 10.529], [9.244, 9.073, 3.154], [4.617, 10.462, 1.142], [2.542, 9.552, 2.596], [6.241, 6.789, 4.17], [0.283, 8.626, 10.263], [1.405, 4.164, 8.212], [7.462, 2.528, 4.162], [7.38, 10.099, 7.496], [8.807, 5.575, 3.494], [6.93, 7.267, 7.413], [0.483, 0.381, 5.644], [6.875, 2.191, 1.577], [0.544, 7.105, 4.443], [3.795, 8.519, 8.471], [7.155, 4.795, 5.402], [8.83, 0.335, 5.062], [5.042, 3.324, 5.222], [5.446, 6.27, 9.152], [10.178, 10.472, 8.787], [0.541, 4.687, 3.441], [5.027, 8.61, 6.422]], "Si": [[4.848, 5.516, 10.491], [8.662, 2.28, 8.184], [2.205, 4.807, 0.975], [6.828, 1.593, 3.043], [9.644, 9.301, 9.723], [7.156, 5.525, 3.92], [6.4, 0.523, 7.775], [8.31, 9.914, 4.171], [10.536, 6.931, 5.894], [6.203, 7.741, 0.585], [9.93, 1.353, 5.549], [2.377, 2.889, 8.211], [2.968, 10.342, 1.255]]}}, "run_times": ["melt and quench on the learned potential PET-MAD-S 1.6 (with VASP's single points, to correct its pressure), 6 runs (97 to 102 atoms): 5,917 to 7,199 s each on 4 vCPUs (AMD EPYC).", "r²SCAN+rVV10 relaxation in VASP, 6 runs (97 to 102 atoms): 201 to 452 s each on 16 vCPUs (AMD EPYC, Intel Xeon).", "r²SCAN response to a field in VASP, 4 runs (97 to 102 atoms): 728 to 1,171 s each on 16 vCPUs (AMD EPYC).", "r²SCAN+rVV10 force constants in VASP, 4 runs (97 to 102 atoms): 324 to 545 s each on 16 vCPUs (AMD EPYC, Intel Xeon).", "r²SCAN+rVV10 elastic constants in VASP, 6 runs (97 to 102 atoms): 564 to 930 s each on 16 vCPUs (AMD EPYC).", "HSE06 levels in VASP, 4 runs (97 to 102 atoms): 110 to 150 s each on 16 vCPUs (AMD EPYC, Intel Xeon).", "r²SCAN optical spectrum in VASP, 4 runs (97 to 102 atoms): 498 to 622 s each on 16 vCPUs (AMD EPYC)."]}